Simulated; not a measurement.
{"formula": "ZrAuIn", "space_group": "F-43m", "property": "point defect", "of": {"defect": "Sn on In's site"}, "method": {"name": "r²SCAN supercell at one k-point, searched from several starting structures in PBEsol, corrected for its size, and set against HSE06's band edges", "program": "VASP 6.6.1, with our DFT code for the band edges and the permittivity, and pydefect 0.10.1 for the correction"}, "notes": ["Charges from +1 to −1 were calculated, in a supercell of 48 atoms whose images lie 11.2 Å apart. There, at one mean-value k-point, away from Γ, VASP relaxed ten defect structures with PBEsol, and then, with r²SCAN, the best at each charge that the defect held. A relaxation stops, often at its first step in the second functional, once it is predicted to gain under 4 meV more in the first or 8 meV in the second, and that gain is counted. One that runs out of steps may have up to 50 meV left. The size correction (after Kumagai and Oba) uses a static permittivity of 24.", "Only the nearest neighbours are listed, so longer bonds may be left out.", "The remaining notes are on the crystal's structure and ground state.", "In an intermetallic compound, boride, carbide or silicide of a transition metal, the gap in r²SCAN can be too wide as well as too narrow.", "With spin–orbit coupling a gap in r²SCAN is usually too narrow, so it needn't be nearer the real one than the gap without."], "caution": "Some of these results are doubtful; see the notes after them.", "values": {"host_band_gap_eV": 0.68, "stable_charges": [1, 0], "transition_levels": [{"charges": "+1/0", "above_valence_band_eV": 0.67, "below_conduction_band_eV": 0.01, "kind": "shallow donor"}], "formation_energy_with_fermi_level_at_valence_band_top_eV": {"+1": -0.79, "0": -0.12}, "formation_energy_with_fermi_level_in_mid_gap_eV": -0.45, "growth_for_these_energies": {"favours_the_defect": "most", "chemical_potentials_from_elements_at_0_K_eV": {"Sn": -0.21, "In": -0.39}, "in_equilibrium_with": ["solid ZrAu₂ from the Materials Project", "solid Zr₅Sn₄ from the Materials Project", "solid Zr₃Au₄Sn₄ from OQMD"]}}, "structure": {"cell": {"a": 6.467}, "sites": [["Zr", "4a", 0, 0, 0], ["Au", "4c", 0.25, 0.25, 0.25], ["In", "4b", 0.5, 0.5, 0.5]], "relaxed_in": "r²SCAN", "starting_structure": "a calculated one from the Materials Project"}, "ground_state": {"method": "r²SCAN", "program": "our DFT code", "energy_above_hull_meV_per_atom": 0, "magnetic_order": "none"}, "notes_on_the_results": {"notes": ["Its formation energy is below zero at every Fermi level, so either the crystal takes up this defect in bulk, or a competing phase that would limit it isn't listed.", "Aligned by the mean electrostatic potential, HSE06's valence-band top lies 0.16 eV below r²SCAN's, and its conduction-band bottom 0.07 eV below r²SCAN's, whose gap is 0.59 eV with the supercell's settings. These values leave out spin–orbit coupling, which narrows the ground state's gap by 0.12 eV. Unless it is said below, a deep level stays put while those edges move, so its depth changes by that edge's shift.", "The level (+1/0) is shallow: no deeper state of its electron was found by a search that began in PBEsol, and a hydrogen-like model with a calculated band mass of 0.4 free-electron masses binds it by under 0.01 eV.", "At a charge of +1, it has 4 Au at 2.79 Å and 6 Zr at 3.26 Å, where In had 4 Au at 2.80 Å and 6 Zr at 3.23 Å.", "At a charge of −1 the extra electrons spread widely from each of the search's usual starting structures that settled in PBEsol, whose conduction band lies too low. So four distorted starting structures were relaxed again at a k-point where that band lies 0.55 eV higher. None gave a settled structure with those electrons localised in the gap. A DX centre isn't ruled out."], "on_the_method": {"known_error": "Twenty donors' levels were 0.15 eV from measured ones on average, but the seven deeper than 0.1 eV were 0.4 off and the worst 1.4; formation energies were 0.5 eV off for Schottky and Frenkel pairs, nearly all in halides, and a like calculation of neutral oxygen vacancies was 0.8 eV off."}}, "run_times": {"this_property": ["Our DFT code, r²SCAN single point (3 atoms, 5×5×5 k-mesh): 4 s on 4 vCPUs (AMD EPYC).", "Our DFT code, HSE06 single point with band energies (3 atoms, 6×6×6 k-mesh, bands at 1 k-point): 14 s on 16 vCPUs (AMD EPYC).", "Our DFT code, r²SCAN single point with band energies (3 atoms, 7×7×7 k-mesh, bands at 4 k-points): 5 s on 4 vCPUs (AMD EPYC).", "Our DFT code, r²SCAN DFPT Γ-point phonons, permittivity and Born charges with their ground state (3 atoms, 8×8×8 k-mesh, further k-points of its own for the field's response): 15 s on 4 vCPUs (Intel Xeon 6975P-C).", "pydefect, finite-size charge corrections, 9 runs: 2 s each on 4 vCPUs (AMD EPYC), summing to 18 s.", "Its runs, timed or not, include those on the perfect crystal, and any on an element, but not those behind its hull of competing phases."]}}